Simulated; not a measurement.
{"material": "amorphous SiO₂/largely crystalline HfO₂ with an oxide layer of 50% Lu and 50% Sr", "family": "dipole layers between amorphous silica and largely crystalline hafnia", "design": {"dopant": "Sr", "codopant": "Lu", "share": 50}, "added_cations_1e14_per_cm2": {"Lu": 3.63, "Sr": 3.63}, "method": "Learned potentials made this structure. NEP89 quenched the two films, and PET-MAD relaxed them, and then, with every mass set to 25 u, melted the middle of the stack at 5000 K, held it at 3200 K for 4.5 ps, cooled it to 1400 K in 9 ps and then to 100 K, and relaxed it. r²SCAN at 500 eV (PAW, Γ point, dipole correction) then relaxed it for up to 12 steps, towards 0.12 eV/Å. Atoms tagged 0 stayed where the potentials put them, and those tagged 2 moved as one body. The undoped stacks' and crystalline oxides' values were calculated beforehand in the DFT code, with the same PAW files. A threshold shift is the vacuum step of a blank, which is the same stack with a layer of HfO₂, less this stack's.", "check_against_measurements": "This method missed its check: for six elements, differences between mean shifts were 0.32 V off, where 0.25 was allowed and predicting no change gives 0.44. That supports a large change's direction, and not its size. The other quantities are unchecked. No measured shift was compared for Lu. Measured with Sr alone, in other stacks: the most negative of five caps of unknown dose (Kirsch et al., Applied Physics Letters, 2008), whose shifts were 0.25 to 0.6 V in size (Sivasubramani et al., VLSI Symposium 2007).", "limits": "There is no silicon channel, gate metal or fixed charge, and the layer was put at the interface by hand. The potentials have no explicit long-range electrostatics. PET-MAD's energies favour large dipoles more than r²SCAN's do, so it probably exaggerates differences between layers. The slab's free faces can set its gap. The melt's height is fixed by an assumed volume for each oxide, which the added thickness mostly repeats.", "note": "This is one small glass. Its step scatters from glass to glass by 0.6 to 1.2 V, depending on the layer, so only the mean of many is a prediction. A state's shares are as the DFT code divides it among the atoms, and another division would give other shares.", "zero_of_the_shifts": "The blank only adds HfO₂ to HfO₂, which should shift nothing, yet its vacuum step lies 0.26 ± 0.05 V from that of the stack with no layer, for an unknown cause. So the zero of these shifts is unsure by about that much, and those from the blank were mostly more negative than the measured ones.", "threshold_shift_of_all_cells_V": {"mean": -0.801, "standard_error": 0.08, "cells": 128, "mean_from_the_stack_with_no_layer": -0.537}, "r2SCAN": {"vacuum_step_hafnia_less_silica_eV": -1.735, "slab_gap_eV": 3.346, "highest_filled_state_shares": {"O": 0.92, "Si": 0.0, "Hf": 0.02, "Lu": 0.05, "Sr": 0.01}, "lowest_empty_state_shares": {"O": 0.39, "Si": 0.0, "Hf": 0.61, "Lu": 0.0, "Sr": 0.0}, "threshold_shift_V": 0.045, "largest_force_left_eV_per_angstrom": 0.085, "dopants": {"Lu": {"effective_coordination_number": 5.52, "oxygen_bond_angstrom": 2.231, "share_of_its_oxygens_on_Si": 0.44, "share_of_its_oxygens_on_Hf": 0.64}, "Sr": {"effective_coordination_number": 5.17, "oxygen_bond_angstrom": 2.575, "share_of_its_oxygens_on_Si": 0.56, "share_of_its_oxygens_on_Hf": 0.5}}, "Si_O_Si_bridges": 41, "oxygens_on_one_Si": 14, "O_O_bonds": 0}, "structure_from_the_learned_potentials": {"cell_angstrom": [10.5, 10.5, 29.0], "elements": "O O O O O O O O O Si O O Si Si O Si Si Si O O O O O O O Si O O O O O Si O O O O O O O O O O Si Si Si O Si O O O Si O O O Si Si O O Si Si Si O Si O Si Si O O Si O Si Si O Hf O O O O O O O Hf Hf O O O Hf Hf O Hf O O O Hf Hf O Hf O O O Hf O O O O O O Hf O O O O Hf O O Hf O Hf Hf O O O O Hf O Hf O O O O O Hf O Hf Hf O Hf Hf O Hf O Hf O O Lu O Sr O Lu O Sr Sr O O Sr Lu Lu O O O O O", "tags": "100100010010101110101101110110001101111000110010000000101110111110110000222121121221112121122211111112121211212221111122122112111222221221222122111111111111111111", "positions_angstrom": [[2.448, 2.47, 10.299], [7.977, 2.748, 6.83], [0.426, 9.484, 7.412], [5.04, 4.116, 10.764], [2.584, 2.646, 5.702], [4.185, 0.449, 6.164], [9.515, 9.741, 5.226], [1.93, 6.014, 9.968], [2.039, 4.202, 7.729], [7.746, 1.691, 8.026], [2.516, 9.628, 16.184], [6.371, 1.012, 7.569], [3.225, 1.806, 9.107], [0.568, 9.525, 5.786], [4.155, 6.478, 11.481], [5.067, 4.3, 9.139], [1.663, 7.183, 13.534], [9.56, 9.828, 8.2], [5.665, 9.118, 10.652], [1.297, 8.131, 5.289], [8.453, 6.109, 10.126], [4.039, 0.484, 9.713], [8.597, 4.931, 5.589], [6.63, 5.748, 12.056], [7.66, 1.742, 9.674], [1.956, 1.293, 14.215], [0.085, 3.268, 6.201], [9.919, 3.244, 13.665], [7.774, 8.018, 11.887], [8.351, 9.051, 7.445], [9.152, 0.88, 8.03], [5.559, 10.349, 6.822], [4.64, 4.487, 13.273], [7.464, 0.104, 11.749], [2.138, 6.81, 7.464], [9.553, 1.522, 11.541], [9.281, 9.85, 9.839], [5.25, 2.946, 16.151], [3.28, 0.412, 13.908], [9.245, 4.48, 8.172], [2.243, 1.184, 7.855], [7.773, 6.522, 7.54], [8.049, 6.434, 11.682], [5.101, 5.249, 11.97], [9.147, 3.828, 6.664], [1.614, 5.299, 5.406], [2.387, 0.544, 16.844], [8.038, 7.598, 5.203], [1.598, 0.23, 5.453], [6.657, 4.666, 8.799], [1.607, 3.85, 6.21], [4.051, 5.562, 8.722], [10.165, 6.702, 6.569], [6.602, 9.758, 5.682], [6.638, 9.177, 11.958], [1.216, 6.734, 6.129], [3.035, 7.296, 14.366], [4.074, 2.114, 19.907], [4.538, 9.438, 9.545], [2.69, 1.112, 6.286], [10.289, 9.5, 14.732], [9.229, 5.919, 12.605], [8.562, 0.675, 10.622], [3.327, 8.365, 9.821], [2.852, 7.151, 10.803], [8.066, 5.465, 8.72], [4.434, 2.891, 8.571], [5.822, 9.076, 13.338], [8.619, 6.443, 6.167], [5.19, 9.317, 8.054], [2.451, 5.576, 8.477], [8.099, 9.102, 5.833], [5.533, 3.962, 21.98], [4.063, 7.463, 23.367], [2.767, 2.216, 23.742], [4.535, 4.39, 18.74], [5.21, 9.212, 23.793], [7.265, 5.722, 20.0], [0.252, 4.966, 16.251], [8.062, 3.964, 21.79], [5.375, 8.929, 16.321], [6.649, 5.712, 22.27], [1.399, 2.216, 22.267], [1.546, 2.222, 20.196], [9.86, 4.401, 18.822], [3.66, 0.987, 17.719], [1.4, 9.214, 22.265], [0.726, 5.635, 18.063], [10.461, 2.212, 23.794], [2.766, 0.62, 19.671], [1.546, 9.189, 20.08], [2.768, 9.217, 23.74], [2.766, 5.718, 23.741], [4.063, 0.462, 23.37], [8.166, 3.783, 19.609], [7.087, 3.954, 17.934], [2.882, 3.78, 19.689], [5.544, 5.736, 16.147], [4.667, 7.134, 18.826], [0.558, 0.378, 14.14], [5.596, 9.043, 18.234], [2.813, 7.464, 21.782], [1.247, 0.474, 18.073], [5.208, 5.712, 23.792], [1.856, 3.902, 17.975], [8.017, 5.715, 23.746], [6.877, 2.246, 20.174], [7.013, 3.571, 15.461], [0.283, 3.965, 21.98], [6.856, 9.122, 20.136], [0.284, 7.465, 21.98], [10.461, 9.214, 23.793], [9.314, 7.464, 23.372], [8.771, 9.78, 14.307], [7.098, 7.549, 17.969], [5.892, 5.689, 18.005], [1.821, 7.458, 17.993], [0.385, 8.98, 18.18], [4.062, 3.962, 23.37], [8.063, 0.464, 21.788], [9.882, 7.135, 18.633], [8.019, 2.216, 23.747], [8.064, 7.463, 21.788], [9.861, 5.011, 14.34], [1.921, 5.729, 20.031], [6.65, 2.214, 22.272], [3.998, 9.45, 19.464], [9.123, 1.957, 18.92], [0.47, 8.148, 14.127], [2.813, 0.464, 21.784], [5.535, 0.464, 21.98], [9.316, 0.463, 23.371], [0.284, 0.464, 21.976], [1.398, 5.716, 22.266], [2.949, 7.629, 19.668], [5.21, 2.213, 23.797], [6.651, 9.214, 22.27], [7.949, 0.51, 19.623], [5.537, 7.463, 21.979], [9.313, 3.963, 23.374], [8.018, 9.216, 23.745], [8.207, 7.591, 19.637], [2.81, 3.964, 21.786], [10.46, 5.714, 23.795], [10.359, 2.723, 17.289], [2.17, 2.638, 13.402], [0.734, 3.444, 11.591], [1.226, 5.63, 13.616], [8.745, 1.446, 13.641], [8.028, 5.327, 15.087], [3.378, 4.682, 15.228], [4.606, 2.128, 12.532], [6.92, 2.488, 13.808], [8.697, 2.53, 15.98], [7.177, 7.69, 15.114], [4.032, 9.095, 14.714], [5.401, 2.322, 18.148], [1.83, 1.744, 15.863], [9.272, 9.482, 19.299], [6.542, 0.377, 18.215], [1.901, 7.69, 11.985], [10.261, 9.303, 16.358]]}, "structure_after_r2SCAN": {"cell_angstrom": [10.5, 10.5, 29.0], "elements": "O O O O O O O O O Si O O Si Si O Si Si Si O O O O O O O Si O O O O O Si O O O O O O O O O O Si Si Si O Si O O O Si O O O Si Si O O Si Si Si O Si O Si Si O O Si O Si Si O Hf O O O O O O O Hf Hf O O O Hf Hf O Hf O O O Hf Hf O Hf O O O Hf O O O O O O Hf O O O O Hf O O Hf O Hf Hf O O O O Hf O Hf O O O O O Hf O Hf Hf O Hf Hf O Hf O Hf O O Lu O Sr O Lu O Sr Sr O O Sr Lu Lu O O O O O", "tags": "100100010010101110101101110110001101111000110010000000101110111110110000222121121221112121122211111112121211212221111122122112111222221221222122111111111111111111", "positions_angstrom": [[2.481, 2.526, 10.258], [7.977, 2.748, 6.83], [0.426, 9.484, 7.412], [5.043, 4.15, 10.746], [2.584, 2.646, 5.702], [4.185, 0.449, 6.164], [9.515, 9.741, 5.226], [1.918, 6.023, 9.957], [2.039, 4.202, 7.729], [7.746, 1.691, 8.026], [2.492, 9.702, 16.079], [6.371, 1.012, 7.569], [3.242, 1.822, 9.084], [0.568, 9.525, 5.786], [4.118, 6.501, 11.464], [5.07, 4.305, 9.122], [1.65, 7.241, 13.458], [9.56, 9.828, 8.2], [5.651, 9.145, 10.624], [1.297, 8.131, 5.289], [8.466, 6.138, 10.101], [4.035, 0.499, 9.694], [8.597, 4.931, 5.589], [6.614, 5.838, 12.004], [7.664, 1.774, 9.662], [1.945, 1.36, 14.071], [0.085, 3.268, 6.201], [9.929, 3.321, 13.532], [7.775, 8.096, 11.814], [8.351, 9.051, 7.445], [9.152, 0.88, 8.03], [5.559, 10.349, 6.822], [4.672, 4.525, 13.245], [7.451, 0.165, 11.703], [2.138, 6.81, 7.464], [9.585, 1.542, 11.488], [9.282, 9.856, 9.834], [5.244, 2.998, 16.006], [3.278, 0.485, 13.798], [9.245, 4.48, 8.172], [2.243, 1.184, 7.855], [7.773, 6.522, 7.54], [8.038, 6.515, 11.631], [5.097, 5.294, 11.936], [9.147, 3.828, 6.664], [1.614, 5.299, 5.406], [2.372, 0.639, 16.698], [8.038, 7.598, 5.203], [1.598, 0.23, 5.453], [6.657, 4.666, 8.799], [1.607, 3.85, 6.21], [4.051, 5.562, 8.722], [10.165, 6.702, 6.569], [6.602, 9.758, 5.682], [6.635, 9.242, 11.906], [1.216, 6.734, 6.129], [3.018, 7.358, 14.297], [4.088, 2.203, 19.756], [4.523, 9.456, 9.526], [2.69, 1.112, 6.286], [10.277, 9.564, 14.605], [9.217, 6.038, 12.565], [8.577, 0.699, 10.592], [3.315, 8.382, 9.777], [2.832, 7.184, 10.767], [8.066, 5.465, 8.72], [4.455, 2.894, 8.544], [5.818, 9.138, 13.28], [8.619, 6.443, 6.167], [5.19, 9.317, 8.054], [2.451, 5.576, 8.477], [8.099, 9.102, 5.833], [5.56, 4.053, 21.806], [4.091, 7.554, 23.193], [2.795, 2.306, 23.568], [4.562, 4.475, 18.591], [5.237, 9.303, 23.619], [7.28, 5.812, 19.836], [0.241, 5.028, 16.13], [8.09, 4.055, 21.616], [5.386, 9.008, 16.195], [6.677, 5.803, 22.097], [1.426, 2.306, 22.093], [1.56, 2.32, 20.021], [9.885, 4.486, 18.685], [3.653, 1.09, 17.558], [1.428, 9.305, 22.091], [0.739, 5.72, 17.912], [10.488, 2.303, 23.62], [2.777, 0.718, 19.504], [1.561, 9.281, 19.911], [2.796, 9.308, 23.566], [2.794, 5.809, 23.567], [4.09, 0.553, 23.196], [8.18, 3.871, 19.434], [7.108, 4.036, 17.761], [2.904, 3.878, 19.519], [5.551, 5.809, 16.013], [4.691, 7.228, 18.679], [0.558, 0.43, 14.019], [5.617, 9.132, 18.092], [2.841, 7.555, 21.609], [1.232, 0.586, 17.922], [5.235, 5.802, 23.618], [1.893, 4.002, 17.801], [8.045, 5.806, 23.572], [6.892, 2.333, 20.003], [7.005, 3.648, 15.327], [0.31, 4.056, 21.807], [6.874, 9.213, 19.973], [0.312, 7.556, 21.806], [10.489, 9.305, 23.619], [9.341, 7.555, 23.199], [8.764, 9.835, 14.171], [7.125, 7.638, 17.802], [5.911, 5.779, 17.859], [1.84, 7.539, 17.832], [0.408, 9.063, 18.025], [4.089, 4.052, 23.197], [8.091, 0.555, 21.614], [9.907, 7.226, 18.484], [8.047, 2.307, 23.573], [8.092, 7.554, 21.614], [9.866, 5.066, 14.233], [1.937, 5.816, 19.87], [6.678, 2.305, 22.098], [4.005, 9.542, 19.294], [9.128, 2.052, 18.751], [0.452, 8.192, 14.053], [2.84, 0.555, 21.61], [5.562, 0.555, 21.806], [9.343, 0.553, 23.197], [0.312, 0.555, 21.802], [1.426, 5.806, 22.093], [2.969, 7.722, 19.495], [5.237, 2.304, 23.623], [6.678, 9.304, 22.096], [7.973, 0.602, 19.447], [5.564, 7.554, 21.805], [9.34, 4.054, 23.2], [8.046, 9.307, 23.571], [8.228, 7.686, 19.464], [2.838, 4.055, 21.612], [10.488, 5.805, 23.621], [10.376, 2.807, 17.133], [2.156, 2.698, 13.258], [0.733, 3.498, 11.468], [1.227, 5.686, 13.526], [8.743, 1.525, 13.572], [8.042, 5.385, 14.997], [3.353, 4.739, 15.156], [4.615, 2.184, 12.462], [6.92, 2.57, 13.681], [8.697, 2.576, 15.83], [7.209, 7.758, 15.002], [4.024, 9.164, 14.613], [5.418, 2.396, 18.001], [1.815, 1.829, 15.713], [9.285, 9.566, 19.137], [6.567, 0.466, 18.05], [1.874, 7.766, 11.92], [10.224, 9.396, 16.234]]}, "run_times": ["melt and quench of 2 cells with the learned potential PET-MAD, 64 runs (162 atoms): 1,963 to 6,374 s each on 4 vCPUs (AMD EPYC, Intel Xeon).", "r²SCAN relaxation, 128 runs (162 atoms): 132 to 959 s each on 16 vCPUs (AMD EPYC, Intel Xeon).", "HSE06 single point, 4 runs (162 atoms): 443 to 1,154 s each on 16 vCPUs (AMD EPYC, Intel Xeon)."]}